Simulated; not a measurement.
{"title": "A matched pair for the selective deposition of In₂O₃: InCp, with no inhibitor, on Mo(110) and on SiO₂", "precursor": "InCp [(cyclopentadienyl)indium]", "series": ["Selective deposition: each precursor, with no inhibitor, on two surfaces. The first is bare Mo(110), and the second is amorphous SiO₂ with 4.1 OH per nm²"], "method": "Plane-wave PAW DFT, on periodic slabs. Learned potentials quenched any glass and proposed the poses and paths, and r²SCAN+rVV10 refined the lowest, so it gives the structures, bond lengths and charges. The other functionals' energies are single points on those structures, with hybrids only where the slab has a gap. A lower pose or path may exist, and only a few sorts of first reaction were searched.", "known_errors": "Such calculations failed our test of whether they predict a measured selectivity. A kinetic rule, which we fixed beforehand, turned their energies into a call of growth on one surface, on the other, or with no selectivity. It was right for 22 of 50 published cases (44%), where always saying “no selectivity” is right for 25. Of the 25 selective cases it got 6 and had 3 backwards, and it called 9 of the other 25 selective. Where all the functionals agreed it was right for 19 of 38. On 24 further cases it got 11, as does that same guess. This tests the slabs, the energies and that rule together, and says nothing of any one energy's accuracy. The simpler comparisons of rates that are given here weren't tested themselves, and neither they nor the methods' agreement should be read as a forecast of whether or where a film grows. Each surface is one small, ideal patch, which is taken to stay as it is. A rate is that of the most reactive site that was found, however scarce, so a face with few such sites can seem as reactive as one with many. Steps, grain boundaries, dirt, later reactions, the precursor's decomposition in the gas and the growth of nuclei are left out, so a ratio of first steps' rates isn't a film's selectivity. This method's transition states missed our check against measurements: r²SCAN+rVV10 put 18 of 19, mostly of small molecules on silicon and metals, lower against the gas than experiments do, and was off by 0.38 eV on average (76% of their mean size, or 3.7 decades in a rate at 250 °C), and rev-vdW-DF2 by 0.30 eV (59%). A second check judged r²SCAN+rVV10's mean errors by pass marks that we fixed beforehand. Its measurements are mostly of small molecules, and its desorptions mostly of weakly bound ones, near 200 K. The 55 free-energy barriers to desorption from metals were 22% off, mostly too high, which passes, but is no better than guessing one value for all (rev-vdW-DF2 was 30% off, mostly too low, and misses). Without Au and Ag r²SCAN+rVV10's error is 32%, which would miss. The 31 on bare oxides and graphite were 18% off, which passes (rev-vdW-DF2 was 29% off, and misses). The 20 prefactors of desorption were 1.5 decades off, mostly too high, which only just passes, but is no better than guessing one value for all. The 16 free-energy barriers to a first reaction on metals were 26% off, mostly too low, which misses (rev-vdW-DF2 was 26% off, mostly too low, and misses). The 14 free-energy barriers to a layer's decomposition on metals were 51% off, mostly too high, which misses, and is no better than guessing one value for all (rev-vdW-DF2 was 50% off, and misses). The worst was four times too high, in a perfect layer that left its fragments no free site, and 3 more layers gave no value. The 10 chances that a precursor reacts at a collision were 4.2 decades off, too high in 8, which misses, and is no better than guessing one value for all (rev-vdW-DF2 was 4.0 decades off, too high in 8, and misses). About half of those references are our estimates from the dose that saturates a face, whereas the calculation is for its best site. The 12 chances that H₂ or CH₄ reacts at a collision with a metal were 1.6 decades off, too high in 12, which passes (rev-vdW-DF2 was 1.0 decades off, too high in 10, and passes). The 43 full layers' densities were 27% off, which misses. On metals the outcome was right for 42 of 43 molecules that react on heating, and 18 of 27 that leave whole, which misses. Another 5 of its slowest cases hadn't ended. No rate was checked for a precursor of Mo, Ru or Hf, on a native oxide, or for any precursor on a layer. The SiO₂ slab isn't in its lowest form. The values here count from the slab as it was prepared, unless they say otherwise.", "definitions": "Energies are electronic ones, in eV, with no zero-point term. A binding energy, a top and a reaction energy count from the surface and the molecule apart, and are negative where they lie lower. A reaction's top is its highest saddle, or what stands in for one, and its products may lie higher still. Its barrier is that top above the whole molecule's bound state, as it's given. No barrier was searched between that state and the gas or a path's start, so the desorption barrier is taken as the binding's size. A reaction's values are those of the site where its path was followed, and its product may lie lower at another. A table of the fastest reaction's rates takes each method's own fastest at each temperature. A star marks what is bound to the surface, and ·H a molecule or ligand that has taken up a hydrogen.", "rates": {"about": "Rates are by transition-state theory, from each named method's energies on r²SCAN+rVV10's structures, with a value for each temperature. The spread is the range of the methods' logarithms. rev-vdW-DF2 and optB88-vdW are close kin, so their agreement shows little. Gases are ideal, with their translation, rigid rotation, symmetry number and spin. Calculated vibrations are r²SCAN+rVV10's harmonic ones, of the whole molecule and of the surface's light atoms that it engages. A small imaginary one counts as real, and any under 50 cm⁻¹ is raised to that. Estimated vibrations come from a rule of ours, which turns a gas's rigid motions into soft vibrations and is fitted to calculated ones, so their prefactors are only typical ones. On 919 calculated states, most of them outside that fit, it misses the free energy's thermal part by 12% on average (about 13-fold in a rate at 280 °C), and by far more with bulky ligands, so it's shifted to match a like calculated state where there is one. Every site is taken to cover 0.2 nm², to match the calculated one, to ignore its neighbours and to trap each molecule that strikes it while it's empty. Desorption follows from that by detailed balance. “At once” marks a constant over kT/h, about 10¹³ s⁻¹, where this theory fails and no spread is given. A reaction's rate is how fast an unreacted site is converted for good, if that were its only reaction. A product can fall back until its by-product leaves, or until a further step uses it up, which is assumed to take a second. Only the time that a site spends unreacted is counted, so a rate can exceed that step's. An H atom that splits off an arriving molecule on a metal is assumed not to return. The rate includes the wait for a molecule, so it can't exceed the collisions, and methods that all reach that limit may still differ on the barrier. Tunnelling, other conformers and a weakly bound molecule's free gliding are left out, so the spread isn't the whole error. These are single steps on an ideal face, and not rates of growth.", "celsius": [150, 250, 350], "pressures_Pa": {"precursor": 10}}, "surfaces": {"Mo(110)": {"is": "bare Mo(110)", "work_function_eV": {"r²SCAN+rVV10": 4.74}}, "SiO₂": {"is": "amorphous SiO₂ with 4.1 OH per nm²", "note": "This is one patch of 1.5 nm² of one glass, whose sites differ from each other and from other patches'. It has strained small rings, and hollows about 5 Å deep.", "its_form_here": "These are the values of another form of the surface, 0.02 eV below the prepared one in r²SCAN+rVV10, to which it relaxed once a molecule was taken off.", "slab's_band_edges_from_the_vacuum_eV": {"r²SCAN+rVV10": {"highest_filled": -7.92, "lowest_empty": -1.73}, "HSE06-D3(BJ)": {"highest_filled": -8.86, "lowest_empty": -1.55}}}}, "precursor_on_the_clean_surfaces": {"Mo(110)": {"cell": "1.12 nm², 64 atoms before the gas, 3×3 k-points and 510 eV", "doubts": ["Some of these results are doubtful; see the notes after them."], "whole_molecule": {"shortest_distances_Å": {"its In to the face's Mo": 2.8, "its C to the face's Mo": 2.32, "its H to the face's Mo": 2.01}, "its_most_stretched_bond": "In–C, by 48%", "bader_charge_of_the_bound_molecule_e": -0.6, "binding_energy_eV": {"r²SCAN+rVV10": -2.71, "rev-vdW-DF2": -2.35, "optB88-vdW": -2.24, "spread": "0.47 eV (17%)"}, "vibrations": "calculated", "desorption": {"log10_prefactor_per_second_at_250_C": 17.1, "log10_rate_constant_per_second": {"r²SCAN+rVV10": [-15.2, -9.0, -4.8], "rev-vdW-DF2": [-10.8, -5.5, -1.8], "optB88-vdW": [-9.6, -4.4, -1.0], "spread": [5.6, 4.6, 3.8]}}}, "fastest_reaction_by_r²SCAN+rVV10_at_250_C": {"equation": "InCp → In* + C₅H₅*", "doubts": ["Some of these results are doubtful; see the notes after them."], "sort": "scission of its In–C₅H₅ bond", "lengths_at_its_top_Å": {"In–C, parting": 2.79}, "bader_charge_of_the_gas's_atoms_at_its_end_e": -1.04, "barrier_eV": {"r²SCAN+rVV10": 0.13, "rev-vdW-DF2": 0.05, "optB88-vdW": 0.02, "spread": "0.11 eV (85%)"}, "top_eV": {"r²SCAN+rVV10": -2.59, "rev-vdW-DF2": -2.3, "optB88-vdW": -2.23, "spread": "0.36 eV (14%)"}, "reaction_energy_eV": {"r²SCAN+rVV10": -3.97, "rev-vdW-DF2": -3.58, "optB88-vdW": -3.4, "spread": "0.57 eV (14%)"}, "vibrations": "calculated", "log10_prefactor_per_second_at_250_C": 12.8, "notes_on_the_results": {"doubts": ["One of its bonds parts where no saddle was located, so its saddle is that of another stage."]}}, "log10_rate_of_the_fastest_reaction_per_site_per_second": {"r²SCAN+rVV10": [4.3, 4.2, 4.2], "rev-vdW-DF2": [4.3, 4.2, 4.2], "optB88-vdW": [4.3, 4.2, 4.2], "spread": [0.0, 0.0, 0.0]}, "other_reactions": [{"equation": "InCp → C₅H₄In* + H*, by C–H scission", "r²SCAN+rVV10": {"top_eV": -2.38, "reaction_energy_eV": -3.44}}], "notes_on_the_results": {"doubts": ["The bound molecule has a bond far longer than in the gas (In–C, by 48%), so it's only loosely called whole. Its binding, and the barriers that count from it, are those of a molecule that has already opened or partly come apart."]}}}, "comparison": {"about": "These are calculated steps on ideal slabs, and no forecast of whether or where a film grows, even where the methods agree. A rule that we built on such steps called 22 of 50 published cases of selective deposition rightly (44%), where always saying “no selectivity” gets 25. What follows comes from the same states as the rates above. The precursor's uptake is how often an empty site gains it for at least a second. Where the bound molecule stays that long, every collision is assumed to count, less any that a calculated saddle before that state turns back. Otherwise it's the collisions times the chance of its likeliest reaction that leaves its central atom there. It has a range where a product can fall back or carry that atom off, or where the whole molecule, if it ignored its neighbours, would fill most sites but leaves within a second, as the further step that uses that state up takes a second or no time. Where r²SCAN+rVV10 has a by-product leave within that second, its calculated exit is the further step, and gives no range.", "log10_of_the_precursor's_uptake_on_Mo(110)_over_that_on_SiO₂": {"r²SCAN+rVV10": [2.7, 2.8, 2.8], "rev-vdW-DF2": [3.1, 3.1, 3.1], "optB88-vdW": [0.6, 1.0, 1.3], "spread": [2.5, 2.1, 1.8]}, "at_250_C": "By r²SCAN+rVV10, on Mo(110) the precursor binds by 2.7 eV and stays, and is assumed to be taken up at every collision, which is an upper limit, as any barrier on its way in is left out. On Mo(110) its bound state already has a bond far longer than in the gas, and so is partly reacted. On SiO₂ the precursor is taken up by reacting (O–H* + InCp → O–In* + CpH), at about 10^1 s⁻¹. Its calculated uptake is at least tenfold faster on Mo(110) by all 3 methods. It's over 1 s⁻¹ on both by all 3 methods."}, "run_times": {"about": "Measured hours of all the calculations that this pair draws on, most of which other records share. A card is a GPU.", "programs": ["dft", "dft", "PET-MAD-S 1.6.0", "simple-dftd3 1.7"], "r²SCAN+rVV10": {"core_hours": 421.82}, "rev-vdW-DF2": {"core_hours": 20.32}, "optB88-vdW": {"core_hours": 24.77}, "HSE06-D3(BJ)": {"core_hours": 5.73}, "ωB97M-V": {"core_hours": 14.93, "card_hours": 0.01}, "searches, and other runs": {"core_hours": 55.39, "card_hours": 0.04}}}